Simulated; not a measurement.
{"what": "The least recoil energy that knocks O off a surface, as in sputtering and in the ion step of plasma atomic layer etching", "surface": "bare Cu(111), then modified (added O: 3 in the cell, or 4.6 per nm²)", "kick": "It's given to the O atom, along the outward normal.", "series": "Other records change the material, its ending, the modifier, its coverage, the kicked atoms or the angle.", "method": "Born–Oppenheimer molecular dynamics in plane-wave PAW DFT, with r²SCAN in VASP, a cutoff of 400 eV and no dipole correction. It has a shifted 2×2 mesh, Gaussian smearing of 0.2 eV, whose free energy it follows, and the PAW files Cu and O.", "search": "The kicked atoms are given one common velocity, and the rest start still, at 0 K. Velocity Verlet moves them on VASP's forces, with no thermostat and a time step that keeps each move under about 0.1 Å. As bonds stretch, the electrons are solved again from spin-polarised starts, and a lower state is taken. A trial near the threshold then goes back to about where that state became the lower. The energy that it still gains is added to the outward motion of the kicked atoms and their ligands. A trial ends once the leading atom has turned back, or has come clear, with whatever it carries, by 2.5 Å more than the covalent radii's sum and at least 4 Å, or by 0.8 Å less once it's over the whole slab and pulled by under 0.2 eV/Å. One that does neither in 1.6 ps or 700 steps, or that nears the slab's next image, counts as not leaving. One that is clear counts as leaving if it has energy to spare. That is its kinetic energy along the normal, less the binding that remains and the numerical drift of the total energy, of which a hot molecule, or one with atoms that weren't kicked, is charged only its rise's share. The binding comes from the slab and the fragment calculated apart, each neutral and as it stands. Kicks are tried until one that takes it off and one that doesn't lie within 6%. That assumes that a stronger kick never does less, which can fail where the atom runs into others or can take them with it. Where that seemed likely, a weaker kick was tried too.", "limits": "This is one site and one direction, and counts only the first flight. What leaves is taken to be neutral, and the electrons stay in their lowest state that was found. Their total spin is free to change, which a real flight may be too quick for, and would then cost more. There are no vibrations, which would spread the threshold, and no spin–orbit coupling, which would lower it for a heavy open-shell atom. It isn't the ion energy at which sputtering begins, since an ion passes on only part of its energy, and that has to be turned outwards.", "check_against_measurements": "Three thresholds in r²SCAN were checked against electron-beam damage. A threshold's largest part is the energy to free an atom, which was checked by 24 elements' cohesive energies, without zero-point or spin–orbit terms. In r²SCAN those are a mean of 0.36 eV (6%) off, and the differences between elements 0.51 eV (25%), of which 94% have the right sign. The three thresholds meet the marks that were set beforehand, but those differences miss theirs, of 20%, so a comparison between elemental solids is rough. Its bonds to other elements weren't checked.", "slab": "Cu₆₀O₃, over 66 Å². The slab was cut from the bulk crystal, with 5 atomic layers. The lowest 2 are held at the bulk's places. The modified layer is the lowest, in r²SCAN+rVV10 in our DFT code, of those that learned potentials proposed after 7,293 trial structures. A plasma leaves a layer that is less ordered, and often thicker. Its lattice is r²SCAN+rVV10's, from our DFT code. Its free atoms were relaxed in r²SCAN in VASP, to a largest force of 0.02 eV/Å.", "threshold_in_r²SCAN": {"eV": 5.0, "between_eV": [4.827, 5.092], "found": "where the spare energy vanishes, by interpolation", "the_O_leaves_just_above_it_as": "O", "ratio_to_the_frozen_removal_energy": 1.05}, "the_kicked_atoms": {"about": "In r²SCAN, before the kick. Bonds are judged by distance, up to 1.25 times the covalent radii's sum, but none is counted between a compound's cations, and only one for an H on a non-metal. Bader's charges scatter by about 0.1 e between like atoms.", "kicked_mass_Da": 16.0, "depth_of_the_O_under_the_highest_atom_Å": 0.0, "bonds_to_the_rest_Å": {"O–Cu": [1.86, 1.86, 1.86]}, "Bader_charges_e": {"the_kicked_O": -0.94, "mean_of_the_atoms_that_hold_it": {"Cu": 0.26}}}, "frozen_removal_energy": {"about": "The energy to take the kicked atoms far away with every atom frozen, theirs and the slab's, as single points on the r²SCAN structure. The slab and the free atoms are each neutral, and each the lowest that a few starting spins led to. The other methods start from r²SCAN's electronic states, and only rVV10 has long-range dispersion. Nothing relaxes, so it's more than a desorption energy.", "eV": {"r²SCAN": 4.77, "r²SCAN+rVV10": 4.87, "PBEsol": 5.33, "RPBE": 4.23}, "the_methods": "agree that it costs energy", "spread_eV": 1.1, "spread_%_of_r²SCAN's": 23.1, "moments_in_r²SCAN_μB": {"free O": 2, "the slab that is left": 0.0}}, "trials_in_r²SCAN": [{"kick_eV": 4.827, "outcome": "O comes clear, but would fall back", "after_fs": 107, "steps_calculated": 48, "highest_rise_Å": 2.53, "kinetic_energy_along_the_normal_eV": 0.02, "binding_that_remains_eV": 0.19, "spare_eV": -0.17, "drift_of_the_total_energy_%_of_the_kick": 0.0}, {"kick_eV": 5.092, "outcome": "O leaves", "after_fs": 81, "steps_calculated": 43, "highest_rise_Å": 2.68, "kinetic_energy_along_the_normal_eV": 0.19, "binding_that_remains_eV": 0.17, "spare_eV": 0.1, "drift_of_the_total_energy_%_of_the_kick": -1.5}, {"kick_eV": 6.972, "outcome": "O leaves", "after_fs": 40, "steps_calculated": 29, "highest_rise_Å": 2.58, "kinetic_energy_along_the_normal_eV": 2.26, "binding_that_remains_eV": 0.17, "spare_eV": 2.09, "drift_of_the_total_energy_%_of_the_kick": -0.2}], "least_energy_of_a_particle_that_could_give_the_kick": {"about": "By the kinematics of one elastic head-on collision, from the r²SCAN threshold. They hold only for one direct hit from behind the atom, as by an electron that has crossed a thin foil, and aren't thresholds for a plasma's ions.", "an_ion_eV": {"He": 7.8, "Ne": 5.06, "Ar": 6.12, "Kr": 9.28, "Xe": 12.9}, "an_electron_keV": 35.2}, "tests_of_the_method": {"The frozen removal energy in r²SCAN on a shifted 4×4 mesh": {"eV": 4.75, "difference_eV": -0.01, "difference_%": -0.3}}, "structure": {"about": "In Å, with atoms counted from 0.", "cell": [[8.721, 0.0, 0.0], [-4.36, 7.553, 0.0], [0.0, 0.0, 23.3]], "symbols": ["Cu", "Cu", "Cu", "Cu", "Cu", "Cu", "Cu", "Cu", "Cu", "Cu", "Cu", "Cu", "Cu", "Cu", "Cu", "Cu", "Cu", "Cu", "Cu", "Cu", "Cu", "Cu", "Cu", "Cu", "Cu", "Cu", "Cu", "Cu", "Cu", "Cu", "Cu", "Cu", "Cu", "Cu", "Cu", "Cu", "Cu", "Cu", "Cu", "Cu", "Cu", "Cu", "Cu", "Cu", "Cu", "Cu", "Cu", "Cu", "Cu", "Cu", "Cu", "Cu", "Cu", "Cu", "Cu", "Cu", "Cu", "Cu", "Cu", "Cu", "O", "O", "O"], "positions": [[-1.454, 2.518, 2.0], [-1.454, 5.035, 2.0], [-3.634, 6.294, 2.0], [0.727, 1.259, 2.0], [0.727, 3.776, 2.0], [2.907, 0.0, 2.0], [2.907, 2.518, 2.0], [2.907, 5.035, 2.0], [0.727, 6.294, 2.0], [5.087, 1.259, 2.0], [5.087, 3.776, 2.0], [7.267, 0.0, 2.0], [-0.727, 1.259, 4.056], [-0.727, 3.776, 4.056], [-2.907, 5.035, 4.056], [1.454, 0.0, 4.056], [1.454, 2.518, 4.056], [-0.727, 6.294, 4.056], [3.634, 1.259, 4.056], [3.634, 3.776, 4.056], [1.454, 5.035, 4.056], [5.814, 0.0, 4.056], [5.814, 2.518, 4.056], [3.634, 6.294, 4.056], [0.003, 0.005, 6.115], [0.003, 2.51, 6.116], [-2.188, 3.775, 6.116], [-2.181, 6.293, 6.111], [2.172, 1.258, 6.116], [0.003, 5.04, 6.115], [4.364, -0.008, 6.116], [4.364, 2.523, 6.115], [2.18, 3.776, 6.111], [2.172, 6.293, 6.116], [6.54, 1.258, 6.111], [4.364, 5.027, 6.116], [-3.629, 6.288, 8.153], [0.723, 1.252, 8.247], [-1.459, 2.508, 8.154], [-1.461, 5.036, 8.153], [2.901, -0.01, 8.154], [0.732, 3.77, 8.153], [0.723, 6.287, 8.247], [5.092, 1.253, 8.153], [2.899, 2.519, 8.153], [2.901, 5.025, 8.154], [7.26, 0.001, 8.153], [5.083, 3.77, 8.247], [-2.943, 4.974, 10.293], [1.419, 0.031, 10.293], [-0.686, 1.245, 10.292], [-0.732, 3.768, 10.106], [-0.686, 6.28, 10.292], [1.418, 2.456, 10.293], [1.419, 5.066, 10.293], [5.778, -0.061, 10.293], [3.629, 1.251, 10.106], [3.675, 3.762, 10.292], [3.629, 6.286, 10.106], [5.779, 2.548, 10.293], [2.17, 3.762, 11.388], [2.17, -1.273, 11.389], [-2.19, 1.245, 11.388]], "held_atoms": [0, 1, 2, 3, 4, 5, 6, 7, 8, 9, 10, 11, 12, 13, 14, 15, 16, 17, 18, 19, 20, 21, 22, 23], "kicked_atoms": [60], "direction_of_the_kick": [0, 0, 1], "moves_of_over_0.2_Å_by_the_end_of_the_trial_at_5.092_eV": {"O 60": [0.0, 0.02, 2.68]}}, "run_times": ["r²SCAN relaxation in VASP (63 atoms): 1,334 s on 32 vCPUs (AMD EPYC).", "single point in VASP (r²SCAN), 7 runs (62 to 63 atoms): 336 to 1,410 s each on 32 vCPUs (AMD EPYC, Intel Xeon).", "single points of a free atom or molecule in VASP, in several spin states (r²SCAN) (1 atoms): 37 s on 16 vCPUs (AMD EPYC).", "a leg of a r²SCAN trajectory in VASP, 13 runs (63 atoms): 1,599 to 8,186 s each on 32 vCPUs (AMD EPYC, Intel Xeon).", "single points in VASP (r²SCAN, r²SCAN+rVV10, PBEsol, RPBE), 2 runs (62 to 63 atoms): 526 to 633 s each on 32 vCPUs (AMD EPYC).", "single points of a free atom or molecule in VASP, in several spin states (r²SCAN, r²SCAN+rVV10, PBEsol, RPBE) (1 atoms): 45 s on 16 vCPUs (AMD EPYC).", "r²SCAN single point in VASP, with Bader's charges by critic2 (63 atoms): 430 s on 32 vCPUs (AMD EPYC)."]}